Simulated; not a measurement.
{"formula": "ScInS2", "space_group": "R3m", "property": "Seebeck coefficient against doping and temperature", "of": {"carriers": "electrons"}, "method": {"name": "Boltzmann equation at a constant relaxation time, on r²SCAN's bands with spin–orbit coupling", "program": "The DFT code and BoltzTraP2 26.3.1", "known_error": "In our tests on 18 doped crystals with gaps under 1 eV in r²SCAN, it missed 76 measured coefficients by 24 μV/K in the median, and nine in ten by under 100."}, "notes": ["BoltzTraP2 interpolated the bands from 371 k-points that symmetry leaves distinct, and misses further points near the edges by about 1 meV.", "The undoped values hang on the gap, and the coefficient above all on the assumption that electrons and holes have the same relaxation time. At 300 K they hold only for a perfect crystal, since a real one's defects can outnumber so few carriers. At 300 K the coefficient can be tens of μV/K off, since the sums count no state over 18 kT from the Fermi level.", "Each mass is that of one parabolic band with as many electrons and the same conductivity or Seebeck coefficient. Those are of the electrons alone, and count the undoped crystal's own among them.", "The values without an axis are for grains of all orientations side by side.", "While one sign of carrier conducts, the coefficient depends on how the relaxation time changes with energy, and not on its length. The second set of values has scattering in proportion to the density of states, which in doped crystals missed measurements by more, nearly always falling short, and sometimes had the wrong sign.", "The highest power factor is sought among the dopings of 10¹⁷ to 10²¹ per cm³ that give the coefficient the carriers' own sign, and leave the Fermi level within 0.5 eV of the gap.", "Doping only moves the Fermi level in the static crystal's bands, which is crude at 10²¹ per cm³. Phonon drag and polarons are left out, and whether the crystal can be so doped or so heated isn't calculated."], "caution": "Some of these results are doubtful; see the notes after them.", "structure": {"cell": {"a": 3.733, "c": 22.582}, "sites": [["Sc", "3a", 0, 0, 0], ["In", "3a", 0, 0, 0.1703], ["S", "3a", 0, 0, 0.396], ["S", "3a", 0, 0, 0.6016]], "relaxed_in": "r²SCAN", "starting_structure": "a calculated one from the Alexandria database"}, "values": {"net_doping_per_cm3": [1e+18, 1e+19, 1e+20, 1e+21], "seebeck_coefficient_microvolt_per_K": {"300 K": [-525, -329, -148, -52], "600 K": [-449, -426, -239, -102], "900 K": [-18, -323, -301, -140]}, "seebeck_coefficient_with_scattering_by_density_of_states_microvolt_per_K": {"300 K": [-470, -275, -102, 21], "600 K": [-29, -349, -170, -15], "900 K": [270, 60, -209, -57]}, "seebeck_coefficient_by_axis_microvolt_per_K": {"a": {"300 K": [-529, -332, -152, -61], "600 K": [-543, -437, -249, -113], "900 K": [-215, -416, -316, -152]}, "c": {"300 K": [-519, -322, -140, -28], "600 K": [-288, -403, -217, -65], "900 K": [179, -147, -264, -98]}}, "conductivity_over_relaxation_time_1e18_per_ohm_m_s": {"300 K": [0.069, 0.68, 6.5, 44], "600 K": [0.075, 0.58, 5.5, 39], "900 K": [0.46, 0.62, 4.4, 35]}, "conductivity_over_relaxation_time_by_axis_1e18_per_ohm_m_s": {"a": {"300 K": [0.067, 0.67, 6.5, 49], "600 K": [0.071, 0.59, 5.7, 45], "900 K": [0.35, 0.61, 4.8, 40]}, "c": {"300 K": [0.072, 0.72, 6.7, 34], "600 K": [0.082, 0.55, 5.1, 29], "900 K": [0.69, 0.65, 3.7, 23]}}, "undoped_seebeck_coefficient_microvolt_per_K": {"300 K": 31, "600 K": 21, "900 K": 32}, "undoped_seebeck_coefficient_with_scattering_by_density_of_states_microvolt_per_K": {"300 K": 644, "600 K": 373, "900 K": 279}, "undoped_seebeck_coefficient_by_axis_microvolt_per_K": {"a": {"300 K": -387, "600 K": -232, "900 K": -165}, "c": {"300 K": 375, "600 K": 240, "900 K": 210}}, "undoped_conductivity_over_relaxation_time_1e18_per_ohm_m_s": {"300 K": 0.00013, "600 K": 0.051, "900 K": 0.47}, "undoped_conductivity_over_relaxation_time_by_axis_1e18_per_ohm_m_s": {"a": {"300 K": 9.1e-05, "600 K": 0.035, "900 K": 0.34}, "c": {"300 K": 0.00022, "600 K": 0.082, "900 K": 0.74}}, "undoped_carriers_of_each_sign_per_cm3": {"300 K": 870000000000000.0, "600 K": 3.7e+17, "900 K": 4e+18}, "fermi_level_above_the_conduction_band_bottom_eV": {"300 K": [-0.09, -0.03, 0.05, 0.22], "600 K": [-0.24, -0.13, 0.0, 0.19], "900 K": [-0.32, -0.25, -0.07, 0.15]}, "conductivity_mass_in_electron_masses": {"300 K": [0.41, 0.41, 0.43, 0.64], "600 K": [0.49, 0.49, 0.51, 0.72], "900 K": [0.62, 0.62, 0.64, 0.82]}, "seebeck_mass_in_electron_masses": {"300 K": [1.3, 1.3, 1.3, 1.8], "600 K": [1.4, 1.4, 1.4, 1.8], "900 K": [1.6, 1.6, 1.6, 1.8]}, "highest_power_factor_over_relaxation_time_1e10_W_per_m_K2_s": {"300 K": 14, "600 K": 41, "900 K": 68}, "doping_at_that_power_factor_per_cm3": {"300 K": 1e+20, "600 K": 7e+20, "900 K": 9e+20}, "seebeck_coefficient_at_that_power_factor_microvolt_per_K": {"300 K": -141, "600 K": -116, "900 K": -149}, "gap_of_these_bands_eV": 0.51}, "ground_state": {"method": "r²SCAN", "program": "dft", "energy_above_hull_meV_per_atom": 57, "magnetic_order": "none"}, "notes_on_the_results": {"notes": ["The undoped crystal's own electrons and holes change the coefficient by 10 μV/K or more up to 10¹⁸ per cm³ at 600 K and up to 10¹⁹ at 900 K, and the second set's often at heavier doping and lower temperature too. Those values hang on the gap, and on giving electrons and holes the same relaxation time. r²SCAN usually makes a gap too narrow. HSE06 gives these bands a gap of 0.88 eV.", "The bands have a gap of 0.51 eV, against a gap of 0.52 eV without spin–orbit coupling.", "Within 0.3 eV of their bottom, the conduction bands have minima at the zone-boundary point k = (0, 0.5, 1) (3 valleys) and at a point near k = (0.32, 0.31, 1.48) (6 valleys, with one spin, 0.23 eV higher). Here k is in the reciprocal axes of the conventional cell. Valleys with a barrier of under 15 meV between them count as one. Where the coupling parts the spins, a valley that is named for a point may lie beside it.", "The remaining notes are on the crystal's structure and ground state.", "Another structure of this formula, one built by analogy with a form of TlScS₂, in space group P6_3/mmc, lies 15 meV per atom below the crystal.", "At its size, the gap in r²SCAN is typically 20 to 40% too narrow, by our tests, and can be under half the real one."]}, "run_times": {"this_property": ["r²SCAN+SOC single point with band energies, 2 runs (4 atoms, 242 k-points): 17 s (bands at 50 k-points) and 17 s (bands at 63 k-points) on 4 vCPUs (AMD EPYC).", "r²SCAN+SOC single point with band energies, 2 runs (4 atoms, 242 k-points): 10 s (bands at 133 k-points) and 12 s (bands at 165 k-points) on 16 vCPUs (AMD EPYC).", "BoltzTraP2, band interpolation and Boltzmann transport (4 atoms, 8 bands, 371 irreducible k-points): 28 s on 4 vCPUs (AMD EPYC).", "BoltzTraP2, band interpolation and search for valleys (4 atoms, 8 bands, 371 irreducible k-points): 23 s on 4 vCPUs (AMD EPYC).", "Together these used 12 vCPU-minutes."]}}